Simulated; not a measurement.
{"formula": "ZnSnSi2O6", "space_group": "C2/c", "property": "spin–orbit splittings at the band edges", "method": {"name": "r²SCAN with spin–orbit coupling", "program": "dft", "known_error": "In our tests on 11 semiconductors with no atom heavier than tellurium, r²SCAN's split-off energies were typically 5% under the measured ones (in Carrier and Wei, arXiv:cond-mat/0403409), while its gaps are usually too narrow, and its spin splittings have had only one test against measurement (Sakano et al., arXiv:1205.3005)."}, "notes": ["The bands, and so the gap, were made self-consistent with spin–orbit coupling, with no atom moved.", "The crystal has an inversion, which with time reversal keeps every level twofold, so no band's spins are split.", "Coordinates of k are in the reciprocal axes of the conventional cell.", "The remaining notes are on the crystal's structure and ground state.", "The gap in r²SCAN is typically 20 to 30% too narrow, by our tests."], "caution": "The crystal's structure or ground state is in some doubt; see the notes after the results.", "structure": {"cell": {"a": 10.815, "b": 9.629, "c": 5.437, "beta": 110.2}, "sites": [["Zn", "4e", 0, 0.2132, 0.25], ["Sn", "4e", 0, 0.6498, 0.25], ["Si", "8f", 0.2285, 0.0945, 0.7192], ["O", "8f", 0.0905, 0.1812, 0.6179], ["O", "8f", 0.1441, 0.3071, 0.167], ["O", "8f", 0.2277, -0.0084, 0.9586]], "relaxed_in": "r²SCAN", "starting_structure": "a calculated one from the Materials Project"}, "values": {"r²SCAN_gap_without_the_coupling_eV": 3.61, "r²SCAN_gap_with_the_coupling_eV": 3.59, "valence_top_at": "Γ", "conduction_bottom_at": "near k = (0.79, 0, −0.03)", "valence_spin_splitting_meV": 0, "valence_spin_splitting_coefficient_α_eV_Å": 0, "conduction_spin_splitting_meV": 0, "conduction_spin_splitting_coefficient_α_eV_Å": 0}, "ground_state": {"method": "r²SCAN", "program": "dft", "energy_above_hull_meV_per_atom": 86, "magnetic_order": "none"}, "notes_on_the_results": {"notes": ["Without the coupling, neither edge is a threefold level that lies clear of the other bands, so no split-off energy is given.", "The remaining notes are on the crystal's structure and ground state.", "The crystal's relaxation moved far from the starting structure."]}, "run_times": {"this_property": ["r²SCAN+SOC single point with band energies (20 atoms, 40 k-points, with a search for the band edges over many further k-points): 14 s on 16 vCPUs (AMD EPYC)."]}}